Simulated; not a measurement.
{"formula": "Hg3S2F2", "space_group": "I2_13", "property": "lattice thermal conductivity", "of": {"temperature_K": 300}, "method": {"name": "the phonons' Boltzmann equation with three-phonon, four-phonon and isotope scattering, and wave-like tunnelling between branches, on forces from r²SCAN", "program": "The DFT code, phono3py 4.13 and FourPhonon 1.3, with our own scripts for the force constants", "known_error": "In our tests near 300 K, some in PBEsol, crystals that were too anharmonic for this method or had imaginary modes came out at 0.3 to 4 times the measured value."}, "notes": ["Wavevectors q are in the reciprocal axes of the conventional cell.", "The values leave out spin–orbit coupling.", "The remaining notes are on the crystal's structure and ground state.", "The gap in r²SCAN is typically 20 to 30% too narrow, by our tests."], "caution": "Some of these results are doubtful; see the notes after them.", "values": {"conductivity_W_per_m_K": null}, "structure": {"cell": {"a": 8.183}, "sites": [["Hg", "12b", 0.3278, 0, 0.25], ["S", "8a", 0.2887, 0.2887, 0.2887], ["F", "8a", 0.033, 0.033, 0.033]], "relaxed_in": "r²SCAN", "starting_structure": "a measured one from the Crystallography Open Database"}, "ground_state": {"method": "r²SCAN", "program": "dft", "energy_above_hull_meV_per_atom": 0, "magnetic_order": "none"}, "notes_on_the_results": {"notes": ["The conductivity isn't settled, since at 300 K the calculated widths of its phonons are on average 55.2% of their frequencies, counting none as over 100%, and we trust this perturbation theory only up to 8%. Without four-phonon scattering, whose calculated rates are unsure once they are so high, the mean width would be 27.6%. The fitted force constants give no imaginary phonon.", "The solution itself came to 0.35 W/(m K), as a mean over directions. That and the figures below may be far off, and count as no values. In our tests, crystals that were too anharmonic mostly came out at 0.4 to 0.9 times their measured conductivities, but CuI at 4 times. The force constants were fitted to the forces in 86 randomly displaced supercells, with Born charges found by perturbation theory with r²SCAN.", "The heat capacity is 1.99 MJ/(m³ K). In displacements as large as classical thermal motion's, the cubic forces are 25% of the harmonic ones. The strongest bonds set that figure, which says little of a loosely held atom. Over all the modes, most of which carry little heat, the phonons' widths are on average 55.2% of their frequencies, and would be 27.6% without four-phonon scattering. Four-phonon collisions make 51% of the scattering of those that carry the heat.", "Half of the heat is carried by phonons below 25 cm⁻¹, and nine tenths below 310, in a spectrum that reaches 337 and whose widest gap runs from 205 to 275. Half is carried by free paths of over 0.82 nm, in modes that hold 0.63% of the heat capacity. Half is carried by phonons that are faster than 0.91 km/s, and half by those that live longer than 0.62 ps. These medians follow whichever modes still carry the heat, so more scattering can raise them.", "By frequency, in steps of 50 cm⁻¹ from zero, the shares of the heat are 65, 7, 2, 5, 0, 9 and 12%. By branch, counted from the lowest at each wavevector, the first 6 carry 16, 29, 6, 1, 2 and 9%, and the other 36 together 38%.", "These are the 8 modes with the largest shares of the heat on this mesh of 729 wavevectors, each with its number of equivalent wavevectors, its frequency, speed and lifetime, and their joint share: branch 2 at q = (1/9, 1/9, 0), ×12, 11 cm⁻¹, 1.6 km/s, 12 ps, 20.3%; branch 1 at q = (1/9, 1/9, 0), ×12, 6 cm⁻¹, 0.91 km/s, 19 ps, 10.2%; branch 3 at q = (1/9, 1/9, 0), ×12, 15 cm⁻¹, 2.2 km/s, 1.3 ps, 4.2%; branch 6 at q = (2/9, 1/9, 1/9), ×24, 27 cm⁻¹, 2.1 km/s, 0.71 ps, 2.9%; branch 2 at q = (2/9, 0, 0), ×6, 8 cm⁻¹, 1.1 km/s, 9.0 ps, 2.7%; branch 1 at q = (2/9, 1/9, 1/9), ×24, 13 cm⁻¹, 1.3 km/s, 1.5 ps, 2.3%; branch 2 at q = (2/9, 1/9, 1/9), ×24, 15 cm⁻¹, 1.4 km/s, 1.2 ps, 2.0%; branch 6 at q = (2/9, 0, 0), ×6, 25 cm⁻¹, 2.4 km/s, 0.93 ps, 1.4%. The modes nearest Γ also stand for the longer waves that the mesh misses, so their shares, and those of the lowest frequencies, depend on the mesh. The four-phonon rates are sampled at random, so the lifetime and share of a mode that is scattered mostly that way can be far off.", "It would be 28% higher without four-phonon scattering, the same with one isotope of each element, and the same by relaxation times, which treat every collision as resisting the flow. Tunnelling between modes gives 80% of it, or 0.28 W/(m K), which is left out of the shares of the heat above. Our own correction for the longest sound waves, which phono3py's mesh samples poorly, gives 3% of the conductivity. In grains of 100 nm, whose walls scatter every phonon, it is 0.34 W/(m K), or 97% as much. That includes 0.28 W/(m K) of tunnelling, which was calculated again with the walls' scattering added to the modes' widths. Of the heat in those grains, tunnelling aside, half is carried below 27 cm⁻¹ and nine tenths below 311, and the lowest three branches carry 46%. Tunnelling isn't calculated again for the mean values without four-phonon scattering and with one isotope of each element, but is held at 0.28 W/(m K).", "By the fitted force constants, the lowest optical mode at Γ is 21 cm⁻¹, with 98% of its kinetic energy on Hg; and the lowest mode of the waves that double the cell, at N, is 16 cm⁻¹, moving the atoms mostly across the wavevector, with 97% of its kinetic energy on Hg. Under 40 cm⁻¹ the fit can be off by tens of cm⁻¹, and can hide a weak instability. A mode can be low because its atoms are heavy, so these shares needn't show which atom is held most loosely.", "At 300 K its phonons are strongly damped. Heat then also shifts their frequencies, which is left out, and can change the value by a third or more.", "A separate calculation of its harmonic spectrum, by frozen waves, found no imaginary mode at its own wavevectors."]}, "run_times": {"this_property": ["Drawing of randomly displaced supercells: 2 s on 4 vCPUs (AMD EPYC).", "r²SCAN single point, 58 runs: from 8 s (42 atoms, 2×2×2 k-mesh) to 23 s (70 atoms, 9 k-points) on 16 vCPUs (AMD EPYC), summing to 12 min.", "r²SCAN single point, 32 runs: from 17 s (56 atoms, 2 k-points) to 38 s (56 atoms, 4 k-points) on 4 vCPUs (AMD EPYC), summing to 14 min.", "r²SCAN DFPT permittivity and Born charges with their ground state (14 atoms, 4×4×4 k-mesh, further k-points of its own for the field's response): 18 s on 16 vCPUs (AMD EPYC).", "phono3py and FourPhonon, phonon Boltzmann transport with three-phonon scattering and randomly sampled four-phonon processes, after a fit of force constants to given forces (14 atoms, 729 three-phonon q-points): 3.9 min on 16 vCPUs (AMD EPYC).", "Together these used 5.3 vCPU-hours."]}}